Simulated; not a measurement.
{"formula": "Cu2CdGeS4", "space_group": "Pmn2_1", "property": "an insulator's quasiparticle gap, with spin–orbit coupling", "method": {"name": "G₀W₀ with spin–orbit coupling, starting from the crystal as relaxed in r²SCAN", "program": "dft", "run_in": "G₀W₀ with spin–orbit coupling", "as_run": ["G₀W₀ from r²SCAN, by the DFT code, on the structure that r²SCAN relaxed in the DFT code, with the screening's full dependence on frequency and without phonons. Each band edge is then moved as spin–orbit coupling moves it in r²SCAN."], "by_quantity": ["band gap, least direct gap: G₀W₀ from r²SCAN, plus r²SCAN's shift by spin–orbit coupling"], "in_general": "One step of many-body perturbation theory corrects the band edges, usually r²SCAN's. With elements beyond Ni, each then moves as spin–orbit coupling moves it in r²SCAN. Excitons and phonons are left out. On 23 heavy-atom crystals it missed measured gaps by 0.2 eV on average and 0.9 at worst, mostly too wide. Beyond those, CsF's was 0.8 too narrow. Those tests extrapolated the basis, where this calculation takes the DFT code's correction for it, and their errors needn't hold where compact d or f levels form a band edge. The DFT code calculates the quasiparticle levels, and r²SCAN's with and without the coupling. Our own scripts extrapolate the first in k-points, apply the DFT code's correction for the incomplete basis, interpolate them onto the crystal's denser bands, and add the coupling's effect.", "caveats": ["No parameter was fitted to measurement, but r²SCAN is G₀W₀'s usual start here because it came nearest to measured gaps in tests, which may have included this crystal."]}, "notes": ["G₀W₀ from r²SCAN, by the DFT code, on the structure that r²SCAN relaxed in the DFT code, with the screening's full dependence on frequency and without phonons. Each band edge is then moved as spin–orbit coupling moves it in r²SCAN."], "caution": "Some of these results are doubtful; see the notes after them.", "structure": {"cell": {"a": 7.698, "b": 6.536, "c": 6.293}, "sites": [["Cu", "4b", 0.2494, 0.172, 0], ["Cd", "2a", 0, 0.3423, 0.498], ["Ge", "2a", 0, 0.6776, 0.9958], ["S", "2a", 0, 0.3451, 0.9027], ["S", "2a", 0, 0.7047, 0.3523], ["S", "4b", 0.2304, 0.8449, 0.863]], "relaxed_in": "r²SCAN", "starting_structure": "a measured one from the Crystallography Open Database"}, "values": {"band_gap_by_G₀W₀_plus_r²SCAN's_shift_by_spin–orbit_coupling_in_eV": 1.63, "least_direct_gap_by_G₀W₀_plus_r²SCAN's_shift_by_spin–orbit_coupling_in_eV": 1.63, "excess_of_the_least_direct_gap_over_the_band_gap_by_G₀W₀_plus_r²SCAN's_shift_by_spin–orbit_coupling_in_eV": 0}, "notes_on_the_results": {"notes": ["Band gap in G₀W₀, with spin–orbit coupling: 1.63 eV, direct, at Γ. Without the coupling the band gap is 1.63 eV. The steps and the error that follow are of that gap.", "In r²SCAN, G₀W₀'s two edge states lie 0.81 eV apart. With bare exact exchange in place of r²SCAN's exchange and correlation they would lie 9.8 eV apart, so screening takes back 8.2 eV. The quasiparticles' weights Z are 0.70 at the top and 0.77 at the bottom.", "Convergence: 32 k-points, with the screening and the empty bands cut off at 100 eV, give an unconverged 1.17 eV between the final edge states. Extrapolating the mesh, from 16 and 32 points, changes that by +0.06 eV. The DFT code's own correction for the incomplete basis, taken from two further runs on that finer mesh, one without it and one with it and with the program's own choice of bands and screening cutoff, changes those states' separation by +0.40 eV. The numerical error is about ±0.26 eV, mostly from the basis. That error's share from the basis isn't measured for this crystal, but is taken as 40% of the correction, and at least 0.25 eV.", "The compact d levels of Cu converge very slowly with the basis in GW, so where they form a band edge, the gap rests on the DFT code's correction for that basis, and may be off by a few tenths of an eV."], "on_the_method": {"caveats": ["The compact d levels of Cu converge very slowly with the basis in GW, so where they form a band edge, the gap rests on the DFT code's correction for that basis, and may be off by a few tenths of an eV.", "The numerical error is about ±0.26 eV, mostly from the basis. That error's share from the basis isn't measured for this crystal, but is taken as 40% of the correction, and at least 0.25 eV."], "uncertainty_of_the_calculation": {"band gap": "0.26 eV"}}}, "run_times": {"this_calculation": ["G₀W₀@r²SCAN quasiparticle energies with their ground state, 2 runs (16 atoms, 815 bands, 100 eV screening cutoff): 71 s (16 k-points) and 77 s (32 k-points) on 16 vCPUs (Intel Xeon).", "G₀W₀@r²SCAN quasiparticle energies without the basis correction, with their ground state (16 atoms, 32 k-points, 815 bands, 100 eV screening cutoff): 60 s on 16 vCPUs (Intel Xeon).", "G₀W₀@r²SCAN quasiparticle energies with the basis correction, with their ground state (16 atoms, 32 k-points, 510 bands, 100 eV screening cutoff): 3.6 min on 16 vCPUs (Intel Xeon).", "r²SCAN single point with band energies (16 atoms, 72 k-points, bands at 6 k-points): 24 s on 4 vCPUs (AMD EPYC).", "r²SCAN+SOC single point with band energies (16 atoms, 48 k-points, with a search for the band edges over many further k-points): 35 s on 16 vCPUs (Intel Xeon).", "Together these used 2.1 vCPU-hours."]}}